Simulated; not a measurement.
{"formula": "RbMgInCl6", "space_group": "P312", "property": "spin–orbit splittings at the band edges", "method": {"name": "r²SCAN with spin–orbit coupling", "program": "dft", "known_error": "In our tests on 11 semiconductors with no atom heavier than tellurium, r²SCAN's split-off energies were typically 5% under the measured ones (in Carrier and Wei, arXiv:cond-mat/0403409), while its gaps are usually too narrow, and its spin splittings have had only one test against measurement (Sakano et al., arXiv:1205.3005)."}, "notes": ["The bands, and so the gap, were made self-consistent with spin–orbit coupling, with no atom moved.", "Coordinates of k are in the reciprocal axes of the conventional cell.", "The remaining notes are on the crystal's structure and ground state.", "The gap of a halide in r²SCAN+rVV10 is typically 25 to 35% too narrow, by our tests."], "values": {"r²SCAN_gap_without_the_coupling_eV": 4.55, "r²SCAN_gap_with_the_coupling_eV": 4.52, "valence_top_at": "near k = (0, 0, 0.33)", "conduction_bottom_at": "Γ", "valence_spin_splitting_meV": 18, "valence_spin_splitting_coefficient_α_eV_Å": 0.07, "conduction_spin_splitting_meV": 0, "conduction_spin_splitting_coefficient_α_eV_Å": "under 0.05"}, "structure": {"cell": {"a": 6.502, "c": 7.228}, "sites": [["Rb", "1a", 0, 0, 0], ["Mg", "1d", "1/3", "2/3", 0.5], ["In", "1f", "2/3", "1/3", 0.5], ["Cl", "6l", 0.0028, 0.3701, 0.6991]], "relaxed_in": "r²SCAN+rVV10", "starting_structure": "a calculated one from the Alexandria database"}, "ground_state": {"method": "r²SCAN+rVV10", "program": "dft", "energy_above_hull_meV_per_atom": 12, "magnetic_order": "none"}, "notes_on_the_results": {"notes": ["Without the coupling, neither edge is a threefold level that lies clear of the other bands, so no split-off energy is given.", "Spins at the valence edge: the band's two branches lie 18 meV apart. The edge lies 0.145 Å⁻¹ from A, where time reversal makes them meet, and 5.2 meV higher than the band there. Near A they part by 2αk, with a linear coefficient α of 0.07 eV Å along [0 0 1] and next to nothing across it. The spins keep mostly to one axis, along [0 0 1]. Their component along it makes up 100% of their squared length, with each direction of k weighted by its splitting squared. Rashba's pattern makes up 0% of the spins' squared length, with the same weights.", "Spins at the conduction edge: the band's two branches lie within 1 meV of each other. Near Γ they have no splitting that is linear in k, or one with a coefficient under 0.05 eV Å. The fit gives about 0.005, which is too small to be resolved here."]}, "run_times": {"this_property": ["r²SCAN single point, 2 runs (9 atoms): 15 s (4×4×4 k-mesh) and 26 s (180 k-points) on 4 vCPUs (Intel Xeon).", "r²SCAN single point with band energies, 3 runs (9 atoms, 4×4×4 k-mesh): from 19 s (bands at 12 k-points) to 29 s (bands at 40 k-points) on 4 vCPUs (Intel Xeon), summing to 70 s.", "r²SCAN+SOC single point with band energies (9 atoms, 4×4×4 k-mesh, with a search for the band edges over many further k-points): 18 s on 16 vCPUs (Intel Xeon).", "Together these used 12 vCPU-minutes."]}}